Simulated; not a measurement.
{"formula": "Zn5GaAl2", "space_group": "Immm", "property": "orbital make-up of the electronic states", "method": {"name": "r²SCAN, with Löwdin's projections of the states", "program": "our DFT code", "known_error": "In our tests on 61 crystals, our DFT code and VASP agreed within 0.05 eV on a centre and 1 point on a share nine times in ten, but another choice of orbitals often changes a share by 10 to 60% of itself, and typically moves a centre by 0.1 eV, or by 0.3 for an early metal's d and 0.7 for a metal's p."}, "notes": ["Our DFT code projects the states on free atoms' orbitals, made orthogonal by Löwdin's method, and our own script averages over energy, so counts and shares are approximate.", "A shell's centre is the mean energy of the middle 80% of its filled states, over all its element's atoms, and its marks are the means around their 10% and 90% points. Its count includes its share of the bonds, so a formally empty shell has one too.", "In our tests against measurement (in arXiv:1505.05245 and arXiv:2007.11150), r²SCAN put the d states of Zn and Cd 1.6 to 3.2 eV too high.", "Energies are from the Fermi level, and states are counted down to −17 eV. A shell may have gaps between its marks, so its centre is a mean and needn't be a level. Weight in a distant band can pull a mark far out, and the centre too.", "Densities of states are of both spins, and are converged to about 5%, except beside narrow peaks and in dips. Those at the Fermi level are averaged over about 0.1 eV, so beside a steep edge they take in its tail."], "caution": "Some of these results are doubtful; see the notes after them.", "structure": {"cell": {"a": 2.949, "b": 8.568, "c": 10.041}, "sites": [["Zn", "2a", 0, 0, 0], ["Zn", "8l", 0, 0.2861, 0.3675], ["Ga", "2d", 0.5, 0, 0.5], ["Al", "4i", 0, 0, 0.2713]], "relaxed_in": "r²SCAN", "starting_structure": "a calculated one from the Alexandria database"}, "values": {"filled_shells": {"Zn 3d": {"electrons_per_atom": 10.0, "centre_eV": -7.89, "lower_mark_eV": -8.4, "upper_mark_eV": -7.4}, "Ga 4s": {"electrons_per_atom": 1.3, "centre_eV": -5.55, "lower_mark_eV": -10.0, "upper_mark_eV": -0.9}, "Ga 4p": {"electrons_per_atom": 2.3, "centre_eV": -4.41, "lower_mark_eV": -8.9, "upper_mark_eV": -0.9}, "Al 3p": {"electrons_per_atom": 2.9, "centre_eV": -4.3, "lower_mark_eV": -8.7, "upper_mark_eV": -0.8}}, "states_at_the_fermi_level_per_eV_per_atom": 0.31, "mean_states_per_eV_per_atom_in_ranges_from_the_fermi_level": {"−1.5 to 0 eV": 0.3, "−0.3 to 0 eV": 0.33, "0 to 0.3 eV": 0.32, "0 to 1.5 eV": 0.33}, "shares_at_the_fermi_level_percent": {"Al 3p": 27, "Ga 4p": 10, "Ga 4s": 6, "Zn 3d": 2, "the rest": 56}, "states_at_the_fermi_level_per_eV_per_atom_of_its_element": {"Zn 3d": 0.011, "Ga 4s": 0.15, "Ga 4p": 0.24, "Al 3p": 0.33}}, "ground_state": {"method": "r²SCAN", "program": "our DFT code", "energy_above_hull_meV_per_atom": 118, "magnetic_order": "none"}, "notes_on_the_results": {"notes": ["Within 1.5 eV of the Fermi level the density of states, per eV and atom and averaged over about 0.1 eV, is highest (0.38) at the upper end of that range. Within 1.5 eV of the Fermi level it is lowest (0.24) at −1.30 eV.", "The rest of the states lies in shells that aren't named, such as most elements' outer s, or in no orbital, as between the atoms. At the Fermi level it is so large that the named shells are a poor description. Most metals' empty p shells aren't projected on, so their neighbours' counts and shares take in part of that weight."]}, "run_times": {"this_property": ["Our DFT code, r²SCAN single point with density of states (8 atoms, 13×13×13 k-mesh, 23×23×23 k-mesh for the density of states): 90 s on 16 vCPUs (Intel Xeon)."]}}